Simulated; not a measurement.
{"formula": "NbFeSb", "space_group": "F-43m", "property": "relaxed structure and ground state", "method": {"name": "LDA", "program": "dft", "in_general": "The crystal is relaxed with density functional theory in a plane-wave PAW code, using LDA, the local density approximation, with spin. DFT starts from a learned potential's guess (PET-MAD or PET-OMat) where that lies near the starting structure, and from the starting structure too where the guess goes far. A few collinear magnetic orders are tried wherever a moment survives, and the relaxation keeps the starting symmetry unless such an order lowers it. All this is at 0 K, for perfectly ordered crystals, without zero-point energy, spin–orbit coupling, a Hubbard U or long-range dispersion forces.", "caveats": ["Its PAW files were made for PBE, and in tests two programs' LDA formation energies typically differed by 0.01 eV per atom, and by 0.02 in oxides."]}, "values": {"volume_Å3_per_atom": 16.65, "density_g_per_cm3": 9.0, "formation_energy_eV_per_atom": -0.414, "band_gap_eV": 0.52, "least_direct_gap_eV": 1.27, "magnetic_order": "none"}, "structure": {"cell": {"a": 5.846}, "sites": [["Nb", "4a", 0, 0, 0], ["Fe", "4c", 0.25, 0.25, 0.25], ["Sb", "4b", 0.5, 0.5, 0.5]], "relaxed_in": "LDA", "starting_structure": "a calculated one from the Materials Project", "before_relaxation": {"space_group": "F-43m", "cell": {"a": 5.941}, "sites": [["Nb", "4a", 0, 0, 0], ["Fe", "4c", 0.25, 0.25, 0.25], ["Sb", "4b", 0.5, 0.5, 0.5]]}}, "notes_on_the_results": {"notes": ["Relaxed NbFeSb: space group F-43m, 3 atoms in the primitive cell, 16.65 Å³ per atom, 9.00 g/cm³", "Neighbours: Nb has 4 Fe at 2.53 Å and 6 Sb at 2.92 Å. Fe has 4 Sb at 2.53 Å and 4 Nb at 2.53 Å. Sb has 4 Fe at 2.53 Å and 6 Nb at 2.92 Å.", "Formation energy: −0.414 eV per atom, from bcc Nb (space group Im-3m), hcp Fe (space group P6_3/mmc; LDA puts this form 160 meV per atom lower than bcc Fe) and rhombohedral Sb (space group R-3m).", "Magnetism: no moments survive from a start with parallel spins.", "Band gap (LDA): 0.52 eV, indirect, from L to X. The least direct gap is 1.27 eV, at X."]}, "run_times": {"this_calculation": ["LDA single point, 3 runs (3 atoms): from 5 s (6×6×6 k-mesh, spin-polarised) to 5 s (9×9×9 k-mesh) on 4 vCPUs, summing to 15 s.", "LDA relaxation (3 atoms, 7×7×7 k-mesh, 4 steps): 5 s on 4 vCPUs (AMD EPYC).", "LDA single point with band energies, 2 runs (3 atoms, 432 k-points): 3 s (bands at 20 k-points) and 6 s (bands at 98 k-points) on 4 vCPUs.", "Together these used 1.9 vCPU-minutes."]}}